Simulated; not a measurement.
{"fragment": "CH3O", "formula": "CH3O", "face": "Ni₂Al₃(10-11)", "about": "Part of a network of reactions for the thermal atomic layer deposition of Ni2Al3 on itself. The slab was cut from the crystal at rev-vdW-DF2's lattice (a = 4.023, c = 4.895 Å), and is 8.5 Å thick, with its lowest 56% of atoms held and Al outermost. In rev-vdW-DF2 it had the lowest surface energy of 27 endings of 9 low-index faces that aren't polar, each in its smallest cell, at chemical potentials midway between those of the film's equilibria with its two neighbouring solids. In rev-vdW-DF2's tests of this slab with Cl, CO and an adatom, a finer k-mesh than the energies' moved an energy of adsorption by up to 0.01 eV (0.9%), a wider cell (where the site was the same) by 0.01 eV (0.9%), and more held layers by 0.04 eV (2.9%), where the percentages are of those energies' mean size.", "method": "Plane-wave PAW DFT. rev-vdW-DF2 made the structures and vibrations, from starts that learned potentials proposed, and r²SCAN+rVV10, optB88-vdW and RPBE are single points on those structures. optB88-vdW is close kin to rev-vdW-DF2, so their agreement shows little, and RPBE has no dispersion, so it binds large fragments too weakly. A star marks what is adsorbed. Each fragment is alone in its cell on a clean face, where a film that grows is crowded and rough. Energies are electronic, with no zero-point energy unless they say so. The slab is Al60Ni30, with its lowest 50 atoms held, in a cell of 1.21 nm² by 25 Å, with a dipole correction. Its k-mesh is 2×2 shifted for structures and 3×3 for energies, which are extrapolated from a Gaussian smearing of 0.2 eV. Each energy had a search for lower electronic states. rev-vdW-DF2's also tested for a magnet, and the other methods have spin only where it found one. Free molecules and solids were relaxed in rev-vdW-DF2 too, in cells and meshes of their own, and each method has one cutoff for them and the slab. Atoms count as bonded within 1.22 times the sum of their covalent radii plus 0.1 Å, and hollows of different stacking aren't told apart. Wavenumbers are with the slab held still, so by the reduced mass the stretch of a bond to one of its atoms is too low, by up to about half where that atom is much the lighter.", "search": "The learned potential PET-MAD relaxed 40 starts, which were made by docking it at random sites. It then tried 16 changes to the lowest. Another learned potential relaxed 96 more starts. DFT relaxed 4 of the proposed structures.", "known_errors": ["Against 9 binding energies of H, O and small molecules on Ru, Rh and Ir, derived from measurements, the mean absolute error was 0.33 eV (29% of the mean size) in rev-vdW-DF2, 0.49 (43%) in r²SCAN+rVV10, 0.33 (29%) in optB88-vdW and 0.29 (25%) in RPBE. In rev-vdW-DF2, all of them were too strong. RPBE's error is mostly that of NH₃ and two alkanes, which it binds too weakly or not at all. In rev-vdW-DF2, 7 differences between them of over 0.2 eV (0.61 on average) were 25% off, and 100% had the right sign. So rev-vdW-DF2 missed our pass mark (0.2 eV and 25%, with differences under 50% off and 85% right in sign). Trends between faces are barely tested. No measured case had a halogen, a precursor or a large ligand, or was on Mo or a compound.", "A random 75 early fragments were searched again, about three times as hard and from another seed. In rev-vdW-DF2 that found a state over 0.1 eV lower (3% of a mean formation energy) in 6 of them, by at most 0.8 eV. The larger ones among them had had about 50 to 65 starts on PET-MAD, where later ones have 112."], "formation_energy_eV": {"reaction": "CH4(g) + H2O(g) → CH3O* + 1.5 H2(g)", "rev-vdW-DF2": -0.81, "r²SCAN+rVV10": -0.79, "optB88-vdW": -0.94, "RPBE": -0.22, "range": "0.72 eV, 104% of their mean size (0.15 eV without RPBE)", "signs": "agree"}, "in_rev-vdW-DF2": {"bonded": "O to 2 Al", "bonds_to_the_slab_Å": {"O5–Al(s)": [1.93, 1.94]}, "own_bonds_Å": {"C1–H2": 1.1, "C1–H3": 1.11, "C1–H4": 1.1, "C1–O5": 1.44}, "bader_charge_e": -0.94, "bader_charges_e": {"C1": 0.47, "H2": 0.02, "H3": -0.0, "H4": 0.02, "O5": -1.44}, "work_function_eV": {"clean": 3.87, "with_it": 3.59}, "largest_move_of_a_slab_atom_Å": 0.36, "wavenumbers_cm-1": "92 120 123 216 325 332 993 1127 1149 1414 1435 1438 2881 2970 3008", "poses_and_their_eV_above_it_on_the_structures_mesh": [["O to 2 Al", 0.0], ["O to 2 Al", 0.29]], "structure_Å": "C1 0.00 0.00 2.78; H2 -0.06 -0.94 3.35; H3 1.06 0.26 2.62; H4 -0.48 0.81 3.36; O5 -0.68 -0.16 1.53; Al(s) -0.36 -1.48 0.17; Al(s) -0.94 1.19 0.17"}, "run_times": ["a search for a fragment's poses with the learned potential PET-MAD (95 atoms): 315 s on 16 vCPUs (Intel Xeon).", "relaxations with a learned potential, and not DFT (95 atoms): 8 s on one shared H100.", "rev-vdW-DF2 relaxation of a slab, 5 runs (90 to 95 atoms): 31 to 153 s each on 16 vCPUs (AMD EPYC, Intel Xeon).", "rev-vdW-DF2 single point on a slab, with a search for lower electronic states, 3 runs (90 to 95 atoms): 43 to 663 s each on 16 vCPUs (Intel Xeon).", "r²SCAN+rVV10 single point on a slab, with a search for lower electronic states, 2 runs (90 to 95 atoms): 135 to 383 s each on 16 vCPUs (AMD EPYC, Intel Xeon).", "optB88-vdW single point on a slab, with a search for lower electronic states, 2 runs (90 to 95 atoms): 32 to 54 s each on 16 vCPUs (AMD EPYC, Intel Xeon).", "RPBE single point on a slab, with a search for lower electronic states, 2 runs (90 to 95 atoms): 42 to 77 s each on 16 vCPUs (AMD EPYC, Intel Xeon).", "rev-vdW-DF2 force constants of an adsorbate by finite differences in the DFT code (95 atoms): 770 s on 16 vCPUs (Intel Xeon)."]}